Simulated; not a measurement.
{"material": "P4/nmm ZrSiSe(001) on Fm-3m Th(100)", "family": "joints between two conductors", "design": {"substrate": "Th", "film": "ZrSiSe", "fit": 1}, "method": "One abrupt interface between two stoichiometric slabs in vacuum, at 0 K, with the film strained to the substrate. Indices are on the axes of each space group's standard setting. Each crystal was relaxed beforehand in r²SCAN+rVV10 in VASP. The learned potential PET-MAD ranked its faces and endings, and with D3 chose the arrangement, and but for magnetic metals and some other magnets set the film's thinning and inner displacements and each slab's far face, which DFT holds as they are. r²SCAN+rVV10 in our DFT code (PAW, 480 eV, dipole correction) relaxed up to 6 Å on each side of the interface, and the same atoms of each slab alone, for up to three pairs of endings. The values are those of the pair with the highest work of separation less the cost of its two cuts, which is the potential's less what the bare slabs gain in DFT.", "check_against_measurements": {"summary": "The works were compared with published values for 30 pairs. The 6 pairs of solid elements, whose values rest on estimated surface energies, were 0.27 J/m² off (root mean square), but the 24 of a metal on a carbide, nitride or boride, mostly measured as liquid drops and then raised by 28% (the median by which the solid metals' calculated surface energies exceed their liquids' measured surface tensions), were 1.3 J/m² too high on average, and their differences hardly beat predicting none (1.15 against 1.26 J/m²). The work functions of 41 faces, nearly all of elements, were 0.31 eV off, and 0.11 eV too low on average. Works between other compounds, and the distance, are unchecked. About a fifth of the library was added after this comparison: most of its magnets, ordered alloys and semimetals, every crystal of over 24 atoms, and those with Pr, Nd or a noble gas.", "properties": {"work of separation": {"bar": "missed, with an error in a change of 1.18 J/m², against a bar of 0.45 and 1.44 for predicting no change", "least_change_taken_as_resolved": "1.45 J/m²"}, "contact potential": {"bar": "missed, with an error in a change of 0.41 eV, against a bar of 0.30 and 0.82 for predicting no change", "least_change_taken_as_resolved": "0.45 eV"}}}, "warnings": ["Nothing tests how far the two crystals would react in time, or whether this interface could be grown. Other faces, endings or oxygen contents can give very different values."], "caution": "Some of these results are doubtful; see the notes after them.", "substrate": {"formula": "Th", "space_group": "Fm-3m", "lattice_lengths_A": [5.022, 5.022, 5.022], "face": "(100)", "cells_in_the_ending": 1, "outer_planes_before_relaxing": "Th, Th at 2.5 Å", "bare_work_function_eV": 3.56}, "film": {"formula": "ZrSiSe", "space_group": "P4/nmm", "lattice_lengths_A": [3.61, 3.61, 8.538], "face": "(001)", "cells_in_the_ending": 1, "outer_planes_before_relaxing": "Se, Zr at 1.0 Å", "on_the_relaxed_bare_face": "each element's outermost atom lies at a depth of 0.0 Å for Se, 1.1 Å for Zr and 3.3 Å for Si", "note": "The lattice lengths are the unstrained crystal's, and the bare levels the strained film's.", "bare_work_function_eV": 4.88}, "fit": "1 cell of ZrSiSe(001) on 1 of Th(100), with [010] along [011], in 12.6 Å² and 17 atoms; the film is strained by −1.6% and −1.6% in the plane and +2.3% along its normal", "values": {"work_of_separation_J_per_m2": 1.89, "shortest_distance_across_A": 3.02, "contact_potential_eV": 1.32}, "standard_errors": {}, "definitions": {"work_of_separation_J_per_m2": "The energy to part the interface into two relaxed slabs, with the film still strained.", "shortest_distance_across_A": "The shortest distance between an atom of the substrate and one of the film.", "contact_potential_eV": "The film's work function less the substrate's, on the bare faces that join."}, "search": ["the learned potential PET-MAD, with D3's dispersion, relaxed 32 placings, and has a work of separation of 1.95 J/m² for this one", "ZrSiSe ends, before relaxing and in one cell of its face, in Se, Zr at 1.0 Å"], "other_endings": [], "bonding": "shortest distance across 3.02 Å (Se–Th, the film's atom first); contacts within 1.17 times their covalent radii and 0.7 Å of both atoms' shortest: Se–Th 15.9 per nm² at 3.02 Å", "structure": {"cell_A": [[3.551, 0.0, 0.0], [0.0, 3.551, 0.0], [0.0, 0.0, 40.32]], "symbols": "Th Th Th Th Th Se Zr Si Si Zr Se Se Zr Si Si Zr Se", "substrate_atoms": 5, "positions_from_the_learned_potential_A": [[0.0, 0.01, 6.51], [1.78, 1.78, 8.83], [0.0, 0.0, 11.18], [1.78, 1.78, 13.53], [0.01, 3.54, 16.0], [1.79, 3.54, 33.81], [0.01, 1.77, 32.65], [1.78, 1.77, 30.5], [0.01, 3.54, 30.5], [1.78, 3.54, 28.34], [0.01, 1.77, 27.26], [1.78, 3.54, 25.01], [0.0, 1.77, 23.93], [1.78, 1.77, 21.78], [0.0, 3.54, 21.78], [1.78, 3.54, 19.65], [0.0, 1.77, 18.48]], "relaxed_positions_A": [[0.0, 0.01, 6.51], [1.78, 1.78, 8.83], [0.0, 0.0, 11.18], [1.78, 1.78, 13.62], [0.0, 3.55, 16.14], [1.78, 3.54, 33.96], [0.01, 1.77, 32.79], [1.78, 1.77, 30.64], [0.0, 3.55, 30.64], [1.78, 3.55, 28.48], [0.0, 1.77, 27.4], [1.78, 3.55, 25.15], [0.0, 1.77, 24.08], [1.78, 1.77, 21.91], [0.0, 3.55, 21.91], [1.78, 3.55, 19.79], [0.0, 1.77, 18.59]], "largest_force_eV_per_A": 0.04}, "notes_on_the_results": {"warnings": ["ZrSiSe has few states at its Fermi level, which its faces, strain or doping can therefore move, and it's calculated without spin–orbit coupling."]}, "run_times": ["structure search with the learned potential PET-MAD and D3 (17 atoms): 59 s on 16 vCPUs (AMD EPYC).", "r²SCAN+rVV10 relaxation of a slab in our DFT code (17 atoms): 115 s on 16 vCPUs (AMD EPYC).", "r²SCAN+rVV10 single point of a slab in our DFT code, 2 runs (5 to 17 atoms): 35 to 124 s each on 16 vCPUs (AMD EPYC).", "r²SCAN+rVV10 relaxation of a slab in our DFT code (5 atoms): 34 s on 16 vCPUs (AMD EPYC).", "r²SCAN+rVV10 relaxation of a slab in our DFT code (12 atoms): 21 s on 16 vCPUs (AMD EPYC).", "r²SCAN+rVV10 single point of a slab in our DFT code (12 atoms): 25 s on 16 vCPUs (AMD EPYC)."]}